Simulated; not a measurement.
{"title": "Selective deposition: a molecule's loss from a full layer of SiMe₂Cl₂ [dichlorodimethylsilane] on amorphous SiO₂ with 4.1 OH per nm², by heat", "notation": "A star marks what is bound to the surface. Where an atom or a bond is called the face's, it may be the layer's.", "scope": "Only a few sorts of loss were searched, and “the by-product” is whatever leaves the layer. The molecule's going back as it came isn't among them. A step that takes a proton of the face's was tried only for a molecule with one nearby. No other isomer of what leaves was searched.", "series": [{"series": "Selective deposition: a molecule's loss from a layer of SiMe₂Cl₂ [dichlorodimethylsilane] on each surface, by heat", "what_changes": "the surface"}, {"series": "Selective deposition: a molecule's loss from a layer of each inhibitor on amorphous SiO₂ with 4.1 OH per nm², by heat", "what_changes": "the inhibitor"}], "method": {"slab": "The slab was cut from a glass that the learned potential PET-MAD-S 1.6 quenched from the melt, and that r²SCAN+rVV10 relaxed to zero stress. Its lower part is held, and the cut bonds there are capped with H or OH. That potential chose which silanols to condense, and annealed the top, and r²SCAN+rVV10 then chose among several forms. It carries a layer of SiC₂H₆Cl from SiMe₂Cl₂, held by Si–O bonds, in place of some of the face's H (SiMe₂Cl₂ + H* → SiC₂H₆Cl* + HCl), with 4 in the cell, or 2.8 per nm². Learned potentials proposed that packing, and it's full by our own criterion. For each sort of loss up to three molecules were tried, from the half that the potential finds better held (or the nearest pairs, for a disulfide), and the easiest is given. A weaker one may go sooner, and the last ones later. For this record DFT relaxed all but the 34 held atoms of the slab's 137 (Si₃₃C₈H₃₂O₆₀Cl₄), in a periodic cell of 12.05 by 12.04 Å at 91° (1.45 nm²) that is 30 Å high.", "dft": "Plane-wave PAW DFT, with a cutoff of 540 eV (around which the plane waves fade out), the Γ point alone, Gaussian smearing of 0.01 eV and a dipole correction. Each gas is one molecule in a box, at the same cutoff. Structures were converged on r²SCAN+rVV10's own forces, to 0.03 eV/Å unless a doubt says otherwise, by our optimiser, in which a learned potential only chooses the next point. Each energy is then a single point with a search for lower electronic states, magnetic ones included. The values in HSE06-D3(BJ), optB88-vdW, rev-vdW-DF2 and ωB97M-V are such single points on r²SCAN+rVV10's structures, and not those methods' own minima or saddles.", "search_for_reactions": "The sorts of reaction were chosen by rule, from the molecule's groups and the face's sites. Each was searched with the potential PET-MAD (PET-MAD-S 1.6, learned from r²SCAN without spin), with D3(BJ) added, from many conformers at a few sites of each kind, by climbing from half-made bonds and by driving them. DFT followed the likeliest paths of the likeliest sorts, going by their tops and by how firmly their products are held. A product is its own path's, and a lower one may lie at another site. A saddle has a negative curvature in DFT, and was followed down on both sides. No barrier was searched for between the layer and a path's own start. A lower path, or another reaction altogether, may exist.", "warnings": "The optimiser's points go through the program's interface for dynamics, which can warn of a trajectory's energy whenever the search jumps to an unrelated structure. A real change of electronic state at a given structure shows against its single point, and is then listed as a doubt.", "states": "All of these are r²SCAN+rVV10's, unless a key names another method. An atom's number is its place in the cell, and a bonded neighbour is any atom within about 1.3 times the sum of the covalent radii, which at a saddle can be a mere contact. Energies count from the surface before the step, with any arriving gas far away. An imaginary wavenumber is from DFT's curvature along a direction that the optimiser's model gave, so its size is a lower limit. A slab's gap and edges are those of the whole thin slab at its k-points, surface states and underside included, so they aren't the material's own. Where a molecule has no bound empty level, its LUMO is a state of its box. The dipole is the whole cell's, and is positive where its positive end is on top. Lists of vibrations hold the other atoms still, and so can give a smaller imaginary one. Positions are those of the molecule and the atoms that hold it, with the vacuum along +z."}, "known_errors": ["This method's transition states missed our check against measurements: r²SCAN+rVV10 put 18 of 19, mostly of small molecules on silicon and metals, lower against the gas than experiments do, and was off by 0.38 eV on average (76% of their mean size, or 3.7 decades in a rate at 250 °C), and rev-vdW-DF2 by 0.30 eV (59%). A second check judged r²SCAN+rVV10's mean errors by pass marks that we fixed beforehand. Its measurements are mostly of small molecules, and its desorptions mostly of weakly bound ones, near 200 K. The 55 free-energy barriers to desorption from metals were 22% off, mostly too high, which passes, but is no better than guessing one value for all (rev-vdW-DF2 was 30% off, mostly too low, and misses). Without Au and Ag r²SCAN+rVV10's error is 32%, which would miss. The 31 on bare oxides and graphite were 18% off, which passes (rev-vdW-DF2 was 29% off, and misses). The 20 prefactors of desorption were 1.5 decades off, mostly too high, which only just passes, but is no better than guessing one value for all. The 16 free-energy barriers to a first reaction on metals were 26% off, mostly too low, which misses (rev-vdW-DF2 was 26% off, mostly too low, and misses). The 14 free-energy barriers to a layer's decomposition on metals were 51% off, mostly too high, which misses, and is no better than guessing one value for all (rev-vdW-DF2 was 50% off, and misses). The worst was four times too high, in a perfect layer that left its fragments no free site, and 3 more layers gave no value. The 10 chances that a precursor reacts at a collision were 4.2 decades off, too high in 8, which misses, and is no better than guessing one value for all (rev-vdW-DF2 was 4.0 decades off, too high in 8, and misses). About half of those references are our estimates from the dose that saturates a face, whereas the calculation is for its best site. The 12 chances that H₂ or CH₄ reacts at a collision with a metal were 1.6 decades off, too high in 12, which passes (rev-vdW-DF2 was 1.0 decades off, too high in 10, and passes). The 43 full layers' densities were 27% off, which misses. On metals the outcome was right for 42 of 43 molecules that react on heating, and 18 of 27 that leave whole, which misses. Another 5 of its slowest cases hadn't ended. No rate was checked for a precursor of Mo, Ru or Hf, on a native oxide, or for any precursor on a layer.", "Outside the rates, energies are electronic ones, extrapolated to no smearing, with no zero-point, thermal or entropy terms and no spin–orbit coupling. They hold for this slab and coverage, and the slab's size wasn't varied for this case.", "The layer is one small, perfect patch, and its neighbours' rearranging adds noise to every energy. A molecule beside a gap, a step or an earlier loss may go much sooner. One that has made further bonds to the face or to its neighbours, which this layer leaves out, may go much later.", "These are calculated steps on ideal slabs, and no forecast of whether or where a film grows, even where the methods agree. A rule that we built on such steps called 22 of 50 published cases of selective deposition rightly (44%), where always saying “no selectivity” gets 25.", "The SiO₂ slab isn't in its lowest form. The values here count from the slab as it was prepared, unless they say otherwise."], "doubts": ["This is one patch of 1.5 nm² of one glass, whose sites differ from each other and from other patches'. It has strained small rings, and hollows about 5 Å deep.", "Some of these results are doubtful; see the notes after them."], "reactions": [{"sort": "leaving with a proton of the face's", "equation": "C₂H₆ClOSi* + H* → C₂H₇ClOSi", "reacting_bonds": {"where_the_path's_search_began": "with the proton of an OH bonded to one Si, for the first molecule that was tried", "bonds_to_form": ["H94–O97", "O93–Si79"], "bonds_to_break": ["O93–H94", "O97–Si79"]}, "outcome": "Two saddles were found on the path.", "values": [{"quantity": "energy of the highest saddle, from the surface before it", "eV": {"r²SCAN+rVV10": 1.94, "HSE06-D3(BJ)": 1.87, "optB88-vdW": 1.81, "rev-vdW-DF2": 1.75, "ωB97M-V": 1.95}, "agreement": "The slab's 5 methods with dispersion agree on the sign, and span 0.20 eV, or 10% of r²SCAN+rVV10's value."}, {"quantity": "reaction energy with all the products on the surface, from the surface before it", "eV": {"r²SCAN+rVV10": 1.87, "HSE06-D3(BJ)": 1.81, "optB88-vdW": 1.74, "rev-vdW-DF2": 1.7, "ωB97M-V": 1.83}, "agreement": "The slab's 5 methods with dispersion agree on the sign, and span 0.17 eV, or 9% of r²SCAN+rVV10's value."}, {"quantity": "reaction energy with the by-product in the gas, from the surface before it", "eV": {"r²SCAN+rVV10": 2.51, "HSE06-D3(BJ)": 2.51, "optB88-vdW": 2.52, "rev-vdW-DF2": 2.23, "ωB97M-V": 2.55}, "agreement": "The slab's 5 methods with dispersion agree on the sign, and span 0.32 eV, or 13% of r²SCAN+rVV10's value."}, {"quantity": "desorption energy of the by-product, which includes the surface's relaxation afterwards, with no barrier searched for", "eV": {"r²SCAN+rVV10": 0.64, "HSE06-D3(BJ)": 0.7, "optB88-vdW": 0.78, "rev-vdW-DF2": 0.53, "ωB97M-V": 0.72}, "agreement": "The slab's 5 methods with dispersion agree on the sign, and span 0.25 eV, or 39% of r²SCAN+rVV10's value."}], "states": [{"state": "the path's start", "is": "a minimum", "energy_eV": 0.0, "lengths_Å": {"H94–O97": 2.05, "O93–Si79": 3.11, "O93–H94": 0.97, "O97–Si79": 1.63}}, {"state": "saddle 1", "is": "a saddle", "energy_eV": 1.94, "lengths_Å": {"H94–O97": 1.03, "O93–Si79": 2.02, "O93–H94": 1.54, "O97–Si79": 1.78}, "angles_deg": {"O93–H94–O97": 124, "Si79–O97–H94": 92, "H94–O93–Si79": 70, "O97–Si79–O93": 74}, "imaginary_wavenumber_per_cm": 210, "bonded_neighbours_Å": {"Si79": "O68 1.64, O70 1.65, O80 1.68, O97 1.78, O93 2.02, Si72 2.50", "O93": "Si72 1.61, Si79 2.02", "H94": "O97 1.03", "O97": "H94 1.03, Si108 1.72, Si79 1.78"}, "bader_charges_e": {"Si79": 3.32, "O93": -1.6, "H94": 0.68, "O97": -1.57}, "gap_eV": {"r²SCAN+rVV10": 5.86, "HSE06-D3(BJ)": 6.72}, "dipole_e_Å": 0.08}, {"state": "intermediate 1", "is": "a minimum", "energy_eV": 1.88, "lengths_Å": {"H94–O97": 0.98, "O93–Si79": 1.79, "O93–H94": 1.95, "O97–Si79": 1.9}}, {"state": "saddle 2", "is": "a saddle", "energy_eV": 1.92, "lengths_Å": {"H94–O97": 0.97, "O93–Si79": 1.7, "O93–H94": 2.36, "O97–Si79": 2.38}, "angles_deg": {"O93–H94–O97": 93, "Si79–O97–H94": 100, "H94–O93–Si79": 82, "O97–Si79–O93": 77}, "imaginary_wavenumber_per_cm": 65, "bonded_neighbours_Å": {"Si79": "O68 1.64, O80 1.66, O70 1.68, O93 1.70, Si72 2.38", "O93": "Si72 1.66, Si79 1.70", "H94": "O97 0.97", "O97": "H94 0.97, Si108 1.67"}, "bader_charges_e": {"Si79": 3.31, "O93": -1.66, "H94": 0.62, "O97": -1.44}, "gap_eV": {"r²SCAN+rVV10": 5.87, "HSE06-D3(BJ)": 6.74}, "dipole_e_Å": 0.07, "other_bonds_since_the_reactants": "Si72–Si79 formed"}, {"state": "the path's end", "is": "a minimum", "energy_eV": 1.87, "lengths_Å": {"H94–O97": 0.96, "O93–Si79": 1.67, "O93–H94": 2.59, "O97–Si79": 2.77}, "bonded_neighbours_Å": {"Si79": "O68 1.64, O80 1.64, O70 1.66, O93 1.67, Si72 2.35", "O93": "Si72 1.66, Si79 1.67", "H94": "O97 0.96", "O97": "H94 0.96, Si108 1.65"}, "bader_charges_e": {"Si79": 3.31, "O93": -1.66, "H94": 0.61, "O97": -1.44}, "gap_eV": {"r²SCAN+rVV10": 5.92, "HSE06-D3(BJ)": 6.77}, "dipole_e_Å": 0.09, "other_bonds_since_the_reactants": "Si72–Si79 formed"}, {"state": "the surface after the step", "is": "a minimum", "lengths_Å": {"O93–Si79": 1.66}, "bonded_neighbours_Å": {"Si79": "O68 1.64, O80 1.64, O70 1.65, O93 1.66, Si72 2.34", "O93": "Si79 1.66, Si72 1.67"}, "bader_charges_e": {"Si79": 3.31, "O93": -1.65}, "gap_eV": {"r²SCAN+rVV10": 5.91, "HSE06-D3(BJ)": 6.75}, "band_edges_from_the_vacuum_eV": {"r²SCAN+rVV10": {"highest_filled": -7.18, "lowest_empty": -1.27}, "HSE06-D3(BJ)": {"highest_filled": -7.81, "lowest_empty": -1.06}}, "dipole_e_Å": 0.09, "other_bonds_since_the_reactants": "Si72–Si79 formed"}, {"state": "the leaving gas", "is": "a molecule of SiC₂H₇OCl", "lengths_Å": {"H94–O97": 0.96}, "bonded_neighbours_Å": {"H94": "O97 0.96", "O97": "H94 0.96, Si108 1.64"}, "bader_charges_e": {"H94": 0.6, "O97": -1.43}, "homo_lumo_gap_eV": {"r²SCAN+rVV10": 7.01, "HSE06-D3(BJ)": 7.34}}], "vibrations_at_its_top": {"method": "r²SCAN+rVV10, harmonic, with imaginary wavenumbers written as negative", "moving_atoms": "C2H7ClO2Si2", "zero_point_energy_less_the_reactants_eV": -0.06, "wavenumbers_per_cm": [3134, 3124, 3106, 3101, 3027, 3023, 2729, 1448, 1442, 1431, 1429, 1285, 1280, 1063, 900, 865, 836, 833, 798, 768, 746, 707, 690, 655, 608, 512, 495, 420, 389, 285, 280, 263, 222, 205, 199, 197, 142, 94, 78, 58, 34, -141]}, "positions_Å": {"saddle 1": "O68 11.64 6.15 13.21; O70 9.51 7.22 14.72; Si72 8.60 5.86 14.46; Si79 11.00 6.52 14.68; O80 11.98 7.79 15.21; O93 9.86 4.86 14.63; H94 10.88 4.75 15.77; O97 11.58 5.47 16.00; Si108 12.81 5.27 17.18; C109 13.75 3.81 16.59; H110 14.35 4.08 15.72; H111 14.42 3.39 17.35; H112 13.07 3.01 16.27; C113 13.77 6.81 17.43; H114 13.12 7.67 17.60; H115 14.43 7.03 16.59; H116 14.40 6.68 18.32; Cl117 11.74 4.86 18.88", "the surface after the step": "O68 11.59 6.34 13.08; O70 9.49 7.69 14.38; Si72 8.62 6.26 14.56; Si79 10.89 6.83 14.48; O80 12.04 7.66 15.32; O93 10.03 5.50 15.00"}}], "rates": {"about": "Rates are by transition-state theory, from each named method's energies on r²SCAN+rVV10's structures, with a value for each temperature. The spread is the range of the methods' logarithms. rev-vdW-DF2 and optB88-vdW are close kin, so their agreement shows little. Gases are ideal, with their translation, rigid rotation, symmetry number and spin. Calculated vibrations are r²SCAN+rVV10's harmonic ones, of the whole molecule and of the surface's light atoms that it engages. A small imaginary one counts as real, and any under 50 cm⁻¹ is raised to that. Every site is taken to cover 0.2 nm², to match the calculated one, to ignore its neighbours and to trap each molecule that strikes it while it's empty. Desorption follows from that by detailed balance. “At once” marks a constant over kT/h, about 10¹³ s⁻¹, where this theory fails and no spread is given. A reaction's rate is how fast an unreacted site is converted for good, if that were its only reaction. A layer's group that leaves as a molecule counts as lost only once it's in the gas. Tunnelling, other conformers and a weakly bound molecule's free gliding are left out, so the spread isn't the whole error. These are single steps on an ideal face, and not rates of growth.", "celsius": [150, 250, 350, 450], "reactions": [{"equation": "C₂H₆ClOSi* + H* → C₂H₇ClOSi", "vibrations": "calculated", "over_its_transition_state": {"log10_prefactor_per_second_at_250_C": 12.5, "arrhenius_activation_energy_eV_at_250_C": {"r²SCAN+rVV10": 1.88, "rev-vdW-DF2": 1.7, "optB88-vdW": 1.75, "HSE06-D3(BJ)": 1.82, "ωB97M-V": 1.9}, "log10_rate_constant_per_second": {"r²SCAN+rVV10": [-9.9, -5.6, -2.7, -0.6], "rev-vdW-DF2": [-7.7, -3.8, -1.2, 0.7], "optB88-vdW": [-8.3, -4.3, -1.6, 0.3], "HSE06-D3(BJ)": [-9.1, -5.0, -2.2, -0.1], "ωB97M-V": [-10.0, -5.7, -2.8, -0.7], "spread": [2.3, 1.9, 1.6, 1.4]}}, "log10_reverse_rate_constant_per_second": {"r²SCAN+rVV10": [11.5, 11.5, 11.5, 11.5], "rev-vdW-DF2": [11.7, 11.7, 11.7, 11.7], "optB88-vdW": [11.5, 11.5, 11.5, 11.5], "HSE06-D3(BJ)": [11.5, 11.5, 11.6, 11.6], "ωB97M-V": [10.8, 11.0, 11.1, 11.2], "spread": [0.9, 0.7, 0.6, 0.5]}, "desorption_of_its_by_product": {"log10_prefactor_per_second_at_250_C": 17.5, "arrhenius_activation_energy_eV_at_250_C": {"r²SCAN+rVV10": 0.52, "optB88-vdW": 0.66, "HSE06-D3(BJ)": 0.58, "ωB97M-V": 0.6}, "log10_rate_constant_per_second": {"r²SCAN+rVV10": [11.2, 12.4, "at once", "at once"], "rev-vdW-DF2": [12.5, "at once", "at once", "at once"], "optB88-vdW": [9.5, 11.1, 12.1, 12.8], "HSE06-D3(BJ)": [10.5, 11.8, 12.7, "at once"], "ωB97M-V": [10.2, 11.6, 12.6, "at once"], "spread": [3.0, null, null, null]}}, "log10_rate_per_site_per_second": {"r²SCAN+rVV10": [-10.3, -5.6, -2.7, -0.6], "rev-vdW-DF2": [-7.7, -3.8, -1.2, 0.7], "optB88-vdW": [-10.3, -4.9, -1.7, 0.3], "HSE06-D3(BJ)": [-10.2, -5.2, -2.2, -0.1], "ωB97M-V": [-10.7, -5.8, -2.8, -0.7], "spread": [3.0, 2.0, 1.6, 1.4]}}]}, "notes_on_the_results": {"doubts": ["The step C₂H₆ClOSi* + H* → C₂H₇ClOSi uses up a cell's 2 remaining acidic H, so by itself it can take at most 2 of its 4 molecules, and only thins the layer.", "The layer is crowded, in that its weakest molecule gains 0.3 eV less than a lone one in r²SCAN+rVV10. Any one molecule's loss can relieve that, so a fast loss may only thin the layer."]}, "run_times": ["r²SCAN+rVV10 relaxation, with the learned potential PET-MAD choosing the steps, 2 runs (125 to 137 atoms): 60 to 82 s each on 16 vCPUs (AMD EPYC, Intel Xeon).", "r²SCAN+rVV10 single point, with a search for lower electronic states, 7 runs (125 to 137 atoms): 50 to 164 s each on 16 vCPUs (AMD EPYC, Intel Xeon).", "search for the step's paths with the learned potential PET-MAD and D3(BJ) (137 atoms): 4,676 s on 32 vCPUs (Intel Xeon).", "r²SCAN+rVV10 search for saddles and their ends in the DFT code, with the learned potential PET-MAD choosing the steps (137 atoms): 2,012 s on 16 vCPUs (Intel Xeon).", "r²SCAN+rVV10 relaxation of a molecule in the DFT code, with the learned potential PET-MAD choosing the steps (12 atoms): 21 s on 8 vCPUs (AMD EPYC).", "r²SCAN+rVV10 single point of a molecule in the DFT code, with a search for lower electronic states (12 atoms): 23 s on 8 vCPUs (AMD EPYC).", "rev-vdW-DF2 single point of a molecule in the DFT code, with a search for lower electronic states (12 atoms): 20 s on 8 vCPUs (AMD EPYC).", "optB88-vdW single point of a molecule in the DFT code, with a search for lower electronic states (12 atoms): 21 s on 8 vCPUs (AMD EPYC).", "HSE06-D3(BJ) single point of a molecule in the DFT code, with a search for lower electronic states (12 atoms): 25 s on 8 vCPUs (AMD EPYC).", "ωB97M-V single point of a molecule in the DFT code, with a search for lower electronic states (12 atoms): 56 s on 8 vCPUs (AMD EPYC).", "rev-vdW-DF2 single point, with a search for lower electronic states (137 atoms): 44 s on 16 vCPUs (AMD EPYC).", "optB88-vdW single point, with a search for lower electronic states (137 atoms): 111 s on 16 vCPUs (Intel Xeon).", "HSE06-D3(BJ) single point, with a search for lower electronic states (137 atoms): 445 s on 16 vCPUs (Intel Xeon).", "ωB97M-V single point, with a search for lower electronic states (137 atoms): 1,572 s on 16 vCPUs (Intel Xeon).", "rev-vdW-DF2 single points on 4 structures in the DFT code, with a search for lower electronic states (137 atoms): 284 s on 16 vCPUs (Intel Xeon).", "optB88-vdW single points on 4 structures in the DFT code, with a search for lower electronic states (137 atoms): 638 s on 16 vCPUs (Intel Xeon).", "HSE06-D3(BJ) single points on 4 structures in the DFT code, with a search for lower electronic states (137 atoms): 1,190 s on 16 vCPUs (AMD EPYC).", "ωB97M-V single points on 4 structures in the DFT code, with a search for lower electronic states (137 atoms): 1,959 s on 16 vCPUs (AMD EPYC).", "r²SCAN+rVV10 force constants by finite differences in the DFT code, 4 runs (125 to 137 atoms): 127 to 2,003 s each on 16 vCPUs (AMD EPYC, Intel Xeon).", "r²SCAN+rVV10 force constants by finite differences in the DFT code (12 atoms): 250 s on 8 vCPUs (AMD EPYC)."]}